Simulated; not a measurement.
{"formula": "Ta2GaC", "space_group": "P6_3/mmc", "property": "phonon-limited electrical resistivity", "method": {"name": "Harmonic phonons and their coupling to the electrons by linear response in PBEsol, with spin–orbit coupling, and then the Boltzmann equation, whose result our own script scales to the converged plasma energy", "program": "dft", "known_error": "In our tests on 16 heavy metals it gave 0.6 to 1.3 times the measured resistivities, and typically 0.85 times."}, "notes": ["The mesh of phonons stands for a supercell 12 Å wide. The electrons' smearing of 0.4 eV, with which the phonons were calculated, can hide a weak charge-density wave. For the sums over the Fermi surface, the phonons and their coupling were interpolated onto a much denser mesh.", "The resistivity that is given without an axis is the inverse of the conductivity's mean over directions, the mean free path is a mean too, and the plasma energy a root mean square.", "In our tests on 19 superconductors, which were without spin–orbit coupling, λ in PBEsol missed the value inferred from experiment by a factor of 1.4 on average.", "It's in PBEsol since the DFT code's linear response in r²SCAN doesn't take spin–orbit coupling."], "caution": "Some of these results are doubtful; see the notes after them.", "structure": {"cell": {"a": 3.105, "c": 13.572}, "sites": [["Ta", "4f", "1/3", "2/3", 0.5909], ["Ga", "2c", "1/3", "2/3", 0.25], ["C", "2a", 0, 0, 0]], "relaxed_in": "r²SCAN", "starting_structure": "a calculated one from the Materials Project"}, "values": {"resistivity_300K_microohm_cm": 20, "resistivity_by_axis_300K_microohm_cm": {"a": 15, "c": 58}, "resistivity_rise_300K_percent_per_K": 0.39, "resistivity_77K_microohm_cm": 3.0, "resistivity_of_8nm_wire_along_best_of_three_axes_300K_microohm_cm": 25, "current_weighted_mean_free_path_300K_nm": 7.2, "drude_lifetime_300K_fs": 11, "electronic_thermal_conductivity_by_wiedemann_franz_300K_W_per_m_K": 36, "plasma_energy_eV": 4.8, "plasma_energy_by_axis_eV": {"a": 5.5, "c": 2.7}, "root_mean_square_fermi_speed_1e6_m_per_s": 0.54, "states_of_both_spins_at_fermi_level_per_eV_per_atom": 0.42, "electron_phonon_coupling_lambda": 0.41, "transport_electron_phonon_coupling": 0.43, "phonon_energy_below_which_half_of_the_transport_coupling_lies_meV": 18, "phonon_energy_below_which_half_of_the_resistivity_at_77K_lies_meV": 16}, "ground_state": {"method": "r²SCAN", "program": "dft", "energy_above_hull_meV_per_atom": 0, "magnetic_order": "none"}, "notes_on_the_results": {"notes": ["The values aren't for the structure given, but for the one to which it relaxes again in PBEsol without spin–orbit coupling, where its volume is 1.3% smaller.", "The density of states is averaged over much less than 0.1 eV, and a mean over that range differs from it.", "In μΩ cm, the resistivity is 1207 times the transport coupling, λ_tr, over the square of the plasma energy in eV, times 0.90 for how fully 300 K excites the phonons, and times 0.98 for the rest: the current favours the states that scatter least, and the bands change within kT of the Fermi level. The rise with temperature and the value at 77 K are by Ziman's formula, which at 77 K lay 10 to 80% above the full Boltzmann equation in our tests.", "The wire is a square one along a, the best of three directions at right angles, whose walls scatter every electron diffusely. Wires in other directions may differ: in our two tests on cubic metals, they gave up to 7% more in NiAl, and about twice as much in ReO₃.", "The mean free path isn't scaled to the converged plasma energy, and its convergence with the mesh for the Fermi surface wasn't checked. With an eighth of the points on the mesh for the Fermi surface, the resistivity comes out within 1%, and changes by up to 3% along single directions, and the wire's differs by 4%. The full mesh's density of states is within 3% of the converged one. The phonons' own mesh wasn't refined. At q = (0, 0, 0.5) and q = (0.5, 0, 0.5) in the reciprocal axes of the cell that is given, where a distortion would double the primitive cell, the phonons are merely interpolated, so an instability there could be missed."]}, "run_times": {"this_property": ["PBEsol single point, 2 runs (8 atoms): 5 s (128 k-points) and 9 s (1,024 k-points) on 4 vCPUs (AMD EPYC).", "PBEsol relaxation (8 atoms, 432 k-points, 6 steps): 11 s on 4 vCPUs (AMD EPYC).", "PBEsol+SOC DFPT electron–phonon coupling with its ground state, Boltzmann resistivity and Eliashberg equations (8 atoms, 432 k-points, 16-point q-mesh, 8,192-point fine k- and q-mesh): 2.5 h on 60 vCPUs (Intel Xeon).", "Together these used 150 vCPU-hours."]}}